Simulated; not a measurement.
{"formula": "Ca2PuO4", "space_group": "Pbam", "property": "band gap", "method": {"name": "HSE06, without phonons or spin–orbit coupling", "program": "dft", "known_error": "We have no test on such magnets, and in our tests on four magnetic dioxides of actinides HSE06 missed the measured gap by 0.3 eV on average."}, "notes": ["Whether the gap is direct is judged in the zone of the magnetic cell, which is twice as large as the crystal's primitive cell and folds its bands.", "Spin–orbit coupling, which is left out, splits a partly filled f shell, and may change this gap markedly.", "The remaining notes are on the crystal's structure and ground state.", "A partly filled 5f shell has several states in r²SCAN, and a calculation can end in one that is up to 0.1 eV per atom above the lowest, with another gap and another ranking of the magnetic orders.", "r²SCAN puts the filled 5f levels of plutonium too high and the empty ones too low, so the real gap may be much wider than r²SCAN's, as it was by 1.5 to 2 eV in our tests of three dioxides.", "r²SCAN can choose the wrong magnetic order, or give one to a crystal that really has none."], "caution": "The crystal's structure or ground state is in some doubt; see the notes after the results.", "structure": {"cell": {"a": 5.804, "b": 9.886, "c": 3.488}, "sites": [["Ca", "4g", 0.0617, 0.3213, 0], ["Pu", "2b", 0, 0, 0.5], ["O", "4g", 0.2397, 0.0417, 0], ["O", "4h", 0.1513, 0.7983, 0.5]], "relaxed_in": "r²SCAN", "starting_structure": "a calculated one from the Alexandria database"}, "values": {"band_gap_eV": 3.52, "gap_type": "indirect", "least_direct_gap_eV": 3.56, "band_gap_with_spin_orbit_eV": null}, "ground_state": {"method": "r²SCAN", "program": "dft", "energy_above_hull_meV_per_atom": 36, "band_gap_eV": 1.42, "band_gap_with_spin_orbit_eV": 1.36, "magnetic_order": "antiferromagnetic"}, "notes_on_the_results": {"notes": ["HSE06 with spin–orbit coupling isn't set up here for magnets. The change that the coupling makes in r²SCAN would leave a gap of 3.46 eV, but what it does to this partly filled shell there needn't hold in HSE06.", "The remaining notes are on the crystal's structure and ground state.", "The ground state's moments on plutonium are the spins alone, without the orbital moments that spin–orbit coupling brings. The real moments on plutonium, and their order, may be quite different, or they may vanish."]}, "run_times": {"this_property": ["HSE06 single point with band energies, 2 runs (28 atoms, 3×3×3 k-mesh, bands at 6 k-points, spin-polarised): 13 to 20 min each on 16 vCPUs (Intel Xeon).", "PBEsol+U single point, 2 runs (28 atoms, 12 k-points, spin-polarised): 27 to 42 s each on 4 vCPUs (Intel Xeon).", "PBEsol+U search for the lowest filling of the orbitals (28 atoms, 12 k-points, spin-polarised, light settings): 3.8 min on 4 vCPUs (Intel Xeon).", "Together these used 8.9 vCPU-hours."]}}